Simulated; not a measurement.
{"capacitor": "A film of tetragonal (P4mm) PbTiO₃ (001), 17 cation planes thick, ending in TiO₂, at −2% strain, between Pt(001) electrodes", "model": "It's a periodic stack at 0 K, which starts as one domain with abrupt, coherent interfaces, though the search may move their outermost anions. One slab of the electrode joins the film's top to the next image's bottom, which shorts the capacitor. The cell's area is 14.4 Å², each plane has 1 of the film's cations, and the electrodes are strained onto it. The strain is biaxial, and counted from the stress-free polar bulk. Below, the bulk is a crystal that is held at the film's lattice in the plane, and relaxed across it. All but three planes at each face of the film move sideways as one, so in its middle the octahedra can't tilt, nor the film polarise in its plane. Each electrode is centred on the fourfold axis of a simple perovskite's cell, and the stack is held to whatever symmetry it has.", "method": "Plane-wave PAW DFT in VASP 6.6.1 at 520 eV, with 6 irreducible k-points, Gaussian smearing of 0.15 eV and no spin. For each face the learned potential PET-MAD proposed structures, from the registries that keep a simple perovskite's fourfold axis, at one orientation of the electrode. The whole stack's atoms and its third cell vector were then relaxed in r²SCAN+rVV10, with PET-MAD proposing the steps. Every other method is a single point on that structure. A barrier is the distance from the Fermi level to the film's band edge, extrapolated to its outermost cations along the straight line of the electrostatic potential at its middle's atoms, whose slope is the field. In a polar (001) fluorite that line is fitted with a tail from each face, which falls to 31% a plane, so its field is the one that the middle would have without the faces' distortions. r²SCAN+rVV10's edges are those of a crystal that repeats the film's middle, on a Γ-centred mesh and without spin–orbit coupling. Each other method's edges are those, moved by its difference from r²SCAN+rVV10 in the bulk. r²SCAN+rVV10, PBEsol, LDA and RPBE, whose gaps are too small, are each self-consistent in the whole stack, as is TASK, whose gap is wider. The values with HSE06's edges keep r²SCAN+rVV10's potential and Fermi level in the stack. HSE06's shift of the bulk's edges is calculated with the PAW file Pb_d, and everything else with Pb_d_GW. The polarisation is the Berry phase of the crystal that repeats the middle, and the displacement field adds the electrons' response to the film's field, by PBEsol's optical permittivity. A layer's offset is null where it lacks a fifth or more of the bulk's anions. A contact is a pair within 1.2 times the sum of its covalent radii, and isn't a bond where anions lie between two metals.", "known_errors": "These ideal interfaces miss our marks against measured ones, which are rough, oxidised and full of defects. Our 52 barriers with HSE06's edges are a mean of 0.6 eV (28%) off, counting three that we couldn't calculate as wholly wrong, and their changes between electrodes 0.47 eV (94%), with 71% of signs right. In GaN the Fermi level always came out too near the valence band, by up to 1.2 eV. In our own tests, HSE06 in the whole stack differed from its edges alone by a mean of 0.15 eV, and by up to 0.7 (25%). An electrode twice as thick moved two stacks' barriers by up to 0.07 eV (3%), and Quantum ESPRESSO matched VASP's PBEsol barriers to a mean of 0.01 eV (under 1%). The barriers' changes on switching also miss our mark. Eight are a mean of 0.7 eV (130%) from measured ones, which is worse than guessing no change. SrRuO₃'s screening length on BaTiO₃ is 2.1 and 3.4 times two measured ones. An electrode twice as thick moved two stacks' changes by 0.05 eV (14 and 10%). Faces of nearly the same energy can have very different barriers, and the search can miss a lower one. Between HfO₂, Hf₀.₅Zr₀.₅O₂ and ZrO₂ on one electrode, beyond the usual shift between those films, 30% of the barriers differed by over 0.25 eV (14% of their mean), and the worst by 2.5 eV, which can reverse the change on switching. So such a difference may come from the face that was found, and not from the film or electrode.", "numerical_checks": "The relaxation took 12 DFT points, and left a largest force of 0.029 eV/Å. A single point with spin ended with no moment over 0.05 µB. A finer k-mesh moves PBEsol's barriers by up to 0.044 eV (2.5% of its gap), and the voltage across the film from 0.238 to 0.190 V (by 20%).", "the_film's_bulk": {"lattice": "held at the film's in the plane", "atoms_in_its_cell": 5, "that_cell's_r²SCAN+rVV10_edges_A": [3.801, 3.801, 4.436], "angles_deg": [90.0, 90.0, 90.0], "gaps_eV": {"r²SCAN+rVV10": 2.09, "PBEsol": 1.73, "LDA": 1.67, "RPBE": 1.82, "TASK": 2.6, "HSE06": 3.0}, "the_polar_phase's_r²SCAN+rVV10_polarisation_across_the_film_uC_per_cm2": 110.5, "its_PBEsol_optical_permittivity": 6.44}, "the_electrodes": {"crystal": "fcc Pt", "face": "Pt(001)", "r²SCAN+rVV10_bulk_a_b_c_A": [3.935, 3.935, 3.935], "principal_strains_to_fit_the_film_percent": [-3.4, -3.4], "atomic_planes": 5, "atoms_in_its_first_plane": {"Pt": 2}}, "on_switching": {"about": "The downward state is the upward one inverted. Each electrode keeps one registry in both polarities, but its bonding can change. The effective screening length is ε₀ times the barrier's change over the displacement field's, and is negative where that bonding outweighs the imperfect screening.", "either_electrode": {"electron_barrier_with_the_polarisation_pointing_away_less_towards_it_eV": {"r²SCAN+rVV10": -0.22, "PBEsol": -0.24, "LDA": -0.24, "RPBE": -0.22, "TASK": -0.16, "the_methods_agree_in_sign": "yes", "PBEsol_on_a_finer_k-mesh": -0.19}, "r²SCAN+rVV10_effective_screening_length_A": -0.009}}, "polarised_upwards": {"outcome": "It stays polar, with 102% of the bulk's polarisation across its middle.", "between_the_outermost_cation_planes_A": 35.75, "barriers_at_the_bottom_and_top_eV": {"HSE06's edges on r²SCAN+rVV10's line-up": {"for_electrons": [1.79, 2.01], "for_holes": [1.22, 1.0]}, "r²SCAN+rVV10": {"for_electrons": [1.24, 1.46], "for_holes": [0.86, 0.64]}, "PBEsol": {"for_electrons": [0.98, 1.21], "for_holes": [0.77, 0.53]}, "LDA": {"for_electrons": [0.92, 1.16], "for_holes": [0.76, 0.52]}, "RPBE": {"for_electrons": [1.04, 1.26], "for_holes": [0.8, 0.58]}, "TASK": {"for_electrons": [1.5, 1.66], "for_holes": [1.11, 0.95]}, "PBEsol_on_a_finer_k-mesh": {"for_electrons": [0.98, 1.17], "for_holes": [0.77, 0.58]}}, "upward_field_in_the_film_MV_per_cm": {"r²SCAN+rVV10": 0.6, "PBEsol": 0.7, "LDA": 0.7, "RPBE": 0.6, "TASK": 0.4}, "r²SCAN+rVV10_in_the_middle": {"upward_polarisation_of_its_structure_at_no_field_uC_per_cm2": 112.4, "upward_displacement_field_uC_per_cm2": 112.7, "strain_across_the_film_percent": 0.4}, "r²SCAN+rVV10_cation_planes_from_the_bottom": {"height_A": [0.0, 2.4, 4.45, 6.86, 8.91, 11.32, 13.37, 15.77, 17.82, 20.22, 22.27, 24.68, 26.73, 29.14, 31.19, 33.61, 35.75], "cations'_offset_above_their_layer's_anions_A": [0.41, 0.65, 0.46, 0.66, 0.46, 0.65, 0.46, 0.65, 0.46, 0.65, 0.46, 0.66, 0.46, 0.66, 0.46, 0.66, 0.56], "that_offset_in_the_bulk_A": [0.45, 0.63, 0.45, 0.63, 0.45, 0.63, 0.45, 0.63, 0.45, 0.63, 0.45, 0.63, 0.45, 0.63, 0.45, 0.63, 0.45], "states_at_the_Fermi_level_per_eV_and_cation": [0.034, 0.0024, 0.00043, 3.4e-05, 9.7e-06, 1.6e-06, 4.1e-07, 1.1e-07, 1.2e-07, 3.4e-07, 2.6e-06, 8.3e-06, 0.00013, 0.00048, 0.0098, 0.027, 0.26], "cations'_mean_Bader_charge_e": [2.24, 1.43, 2.27, 1.42, 2.27, 1.42, 2.27, 1.42, 2.27, 1.42, 2.27, 1.42, 2.27, 1.42, 2.27, 1.44, 2.12]}, "r²SCAN+rVV10_interfaces": {"bottom": {"outermost_cations_to_the_electrode's_first_plane_A": 2.46, "that_plane's_buckling_A": 0.0, "outermost_non-metals'_heights_beyond_those_cations_A": {"O": [0.41, 0.41]}, "contacts_from_the_film_to_the_electrode": [{"pair": "O–Pt", "per_nm2": 13.8, "shortest_and_mean_A": [2.05, 2.05]}, {"pair": "Ti–Pt", "per_nm2": 27.7, "shortest_and_mean_A": [3.11, 3.11]}], "Bader_charge_of_the_electrode's_nearer_half_e_per_nm2": 2.2, "outermost_non-metals'_mean_Bader_charges_e": {"O": -1.08}, "search": "Of 4 structures relaxed on PET-MAD, no other was distinct and low enough to try in DFT."}, "top": {"outermost_cations_to_the_electrode's_first_plane_A": 2.16, "that_plane's_buckling_A": 0.0, "outermost_non-metals'_heights_beyond_those_cations_A": {"O": [-0.56, -0.56]}, "contacts_from_the_film_to_the_electrode": [{"pair": "Ti–Pt", "per_nm2": 27.7, "shortest_and_mean_A": [2.88, 2.88]}], "Bader_charge_of_the_electrode's_nearer_half_e_per_nm2": -2.86, "outermost_non-metals'_mean_Bader_charges_e": {"O": -1.2}, "search": "Of 4 structures relaxed on PET-MAD, no other was distinct and low enough to try in DFT."}}, "r²SCAN+rVV10_structure": {"formula": "Ti9O26Pb8Pt10", "cell_A": [[3.801, 0.0, 0.0], [0.0, 3.801, 0.0], [0.0, 0.0, 48.658]], "atoms_x_y_z_A": "Pt 1.90 1.90 -4.55; Pt 0.00 0.00 -4.55; Pt 1.90 0.00 -2.46; Pt 0.00 1.90 -2.46; O 1.90 0.00 -0.41; O 0.00 1.90 -0.41; Ti 1.90 1.90 0.00; O 1.90 1.90 1.75; Pb 0.00 0.00 2.40; O 1.90 0.00 3.99; O 0.00 1.90 3.99; Ti 1.90 1.90 4.45; O 1.90 1.90 6.20; Pb 0.00 0.00 6.86; O 1.90 0.00 8.45; O 0.00 1.90 8.45; Ti 1.90 1.90 8.91; O 1.90 1.90 10.66; Pb 0.00 0.00 11.32; O 1.90 0.00 12.91; O 0.00 1.90 12.91; Ti 1.90 1.90 13.37; O 1.90 1.90 15.12; Pb 0.00 0.00 15.77; O 1.90 0.00 17.36; O 0.00 1.90 17.36; Ti 1.90 1.90 17.82; O 1.90 1.90 19.57; Pb 0.00 0.00 20.22; O 1.90 0.00 21.81; O 0.00 1.90 21.81; Ti 1.90 1.90 22.27; O 1.90 1.90 24.02; Pb 0.00 0.00 24.68; O 1.90 0.00 26.27; O 0.00 1.90 26.27; Ti 1.90 1.90 26.73; O 1.90 1.90 28.48; Pb 0.00 0.00 29.14; O 1.90 0.00 30.73; O 0.00 1.90 30.73; Ti 1.90 1.90 31.19; O 1.90 1.90 32.94; Pb 0.00 0.00 33.61; O 1.90 0.00 35.18; O 0.00 1.90 35.18; Ti 1.90 1.90 35.75; Pt 1.90 0.00 37.91; Pt 0.00 1.90 37.91; Pt 0.00 0.00 39.97; Pt 1.90 1.90 39.98; Pt 1.90 0.00 42.04; Pt 0.00 1.90 42.04"}}, "run_times": ["r²SCAN+rVV10 relaxation of the film's bulk crystal in VASP, 2 runs (5 atoms): 415 to 538 s each on 32 vCPUs (AMD EPYC).", "r²SCAN+rVV10, PBEsol, LDA, RPBE, TASK band edges of the film's bulk crystal in VASP (5 atoms): 76 s on 32 vCPUs (AMD EPYC).", "r²SCAN+rVV10, HSE06 band edges of the film's bulk crystal in VASP (5 atoms): 550 s on 32 vCPUs (AMD EPYC).", "r²SCAN+rVV10 Berry phases and PBEsol optical permittivity of the film's bulk crystal in VASP (5 atoms): 615 s on 32 vCPUs (Intel Xeon).", "r²SCAN+rVV10 relaxation of an electrode's bulk crystal in VASP (4 atoms): 309 s on 16 vCPUs (AMD EPYC).", "search for an interface's structure with the learned potential PET-MAD, 2 runs (28 atoms): 31 to 32 s each on 8 vCPUs (AMD EPYC).", "first relaxation of a capacitor with the learned potential PET-MAD (53 atoms): 17 s on 8 vCPUs (AMD EPYC).", "r²SCAN+rVV10 relaxation of a capacitor in VASP, with steps from PET-MAD, 2 runs (53 atoms): 610 to 3,154 s each on 32 vCPUs (AMD EPYC, Intel Xeon).", "r²SCAN+rVV10 single point of a capacitor in VASP, with Bader charges by critic2 (53 atoms): 336 s on 32 vCPUs (Intel Xeon).", "PBEsol, LDA, RPBE single points of a capacitor in VASP (53 atoms): 470 s on 32 vCPUs (AMD EPYC).", "PBEsol single point of a capacitor in VASP (53 atoms): 279 s on 32 vCPUs (AMD EPYC).", "r²SCAN+rVV10 single point of a capacitor with spin in VASP (53 atoms): 2,470 s on 32 vCPUs (Intel Xeon).", "TASK single point of a capacitor in VASP (53 atoms): 398 s on 32 vCPUs (AMD EPYC).", "r²SCAN+rVV10 band edges and Berry phase of a crystal that repeats the film's middle in VASP (5 atoms): 177 s on 32 vCPUs (AMD EPYC)."]}